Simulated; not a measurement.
{"formula": "Cs2Al2Si3O10", "space_group": "Fdd2", "property": "orbital make-up of the electronic states", "method": {"name": "r²SCAN, with Löwdin's projections of the states", "program": "our DFT code", "known_error": "In our tests on 61 crystals, our DFT code and VASP agreed within 0.05 eV on a centre and 1 point on a share nine times in ten, but another choice of orbitals often changes a share by 10 to 60% of itself, and typically moves a centre by 0.1 eV, or by 0.3 for an early metal's d and 0.7 for a metal's p."}, "notes": ["Our DFT code projects the states on free atoms' orbitals, made orthogonal by Löwdin's method, and our own script averages over energy, so counts and shares are approximate.", "A shell's centre is the mean energy of the middle 80% of its filled states, over all its element's atoms, and its marks are the means around their 10% and 90% points. Its count includes its share of the bonds, so a formally empty shell has one too.", "What a shell has below the lowest energy that is counted, as in the 2s bands of N, O and F, is left out, so its count can be short.", "Energies are from the valence-band top, and states are counted down to −12 eV, or −17 for Cs 5p. A shell may have gaps between its marks, so its centre is a mean and needn't be a level. Weight in a distant band can pull a mark far out, and the centre too.", "The shares of the highest filled and the lowest empty state are means over any states that are degenerate with them. Those within 0.3 eV can differ, since a flatter band nearby can outweigh that state.", "The empty d shell of Cs isn't projected on, so the other atoms' shares take in part of that weight.", "These states are calculated without spin–orbit coupling, which would split Cs 5p.", "The remaining notes are on the crystal's structure and ground state.", "The gap in r²SCAN is typically 20 to 30% too narrow, by our tests."], "caution": "Some of these results are doubtful; see the notes after them.", "structure": {"cell": {"a": 17.916, "b": 19.001, "c": 6.565}, "sites": [["Cs", "16b", 0.0447, 0.1932, 0], ["Al", "16b", 0.0442, 0.0892, 0.494], ["Si", "8a", 0, 0, 0.8777], ["Si", "16b", 0.0965, 0.4608, 0.7532], ["O", "16b", 0.0455, 0.0564, 0.7432], ["O", "16b", 0.0471, 0.4132, 0.9041], ["O", "16b", 0.0595, 0.4579, 0.5229], ["O", "16b", 0.0702, 0.1781, 0.4876], ["O", "16b", 0.1027, 0.0414, 0.3305]], "relaxed_in": "r²SCAN", "starting_structure": "a calculated one from the Materials Project"}, "values": {"filled_shells": {"Cs 5p": {"electrons_per_atom": 5.9, "centre_eV": -6.1, "lower_mark_eV": -6.3, "upper_mark_eV": -5.4}, "Al 3p": {"electrons_per_atom": 0.7, "centre_eV": -3.41, "lower_mark_eV": -5.7, "upper_mark_eV": -1.2}, "Si 3p": {"electrons_per_atom": 0.9, "centre_eV": -4.06, "lower_mark_eV": -6.3, "upper_mark_eV": -1.7}, "O 2p": {"electrons_per_atom": 5.2, "centre_eV": -2.27, "lower_mark_eV": -5.5, "upper_mark_eV": -0.4}}, "shares_within_0.3_eV_of_the_valence_band_top_percent": {"O 2p": 98, "the rest": 2}, "shares_within_0.3_eV_of_the_conduction_band_bottom_percent": {"O 2p": 2, "Al 3p": 1, "Si 3p": 1, "the rest": 97}, "shares_of_the_highest_filled_state_percent": {"O 2p": 99, "the rest": 1}, "shares_of_the_lowest_empty_state_percent": {"the rest": 99}}, "ground_state": {"method": "r²SCAN", "program": "our DFT code", "energy_above_hull_meV_per_atom": 13, "magnetic_order": "none"}, "notes_on_the_results": {"notes": ["The highest energy at which Cs 5p holds most of the states is −5.90 eV, with no empty range between that and the next filled states.", "The rest of the states lies in shells that aren't named, such as most elements' outer s, or in no orbital, as between the atoms. At the conduction-band bottom it is so large that the named shells are a poor description. Most metals' empty p shells aren't projected on, so their neighbours' counts and shares take in part of that weight."]}, "run_times": {"this_property": ["Our DFT code, r²SCAN single point with density of states (34 atoms, 5×5×5 k-mesh, 10×10×10 k-mesh for the density of states): 3.8 min on 16 vCPUs (AMD EPYC)."]}}